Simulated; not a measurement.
{"formula": "Zr3Al", "space_group": "Pm-3m", "property": "the elastic constants, and the bulk, shear and Young's moduli, in a hybrid", "method": {"name": "small strains in a hybrid, starting from the crystal as relaxed in HSEsol", "program": "dft", "run_in": "HSEsol", "as_run": ["The DFT code strained the relaxed crystal in HSEsol. Its stresses are corrected for a coarse k-mesh by runs of r²SCAN. r²SCAN has next to no gap there, so that correction is rough."], "in_general": "The crystal is strained slightly along each independent direction, in the hybrid that relaxed it and its own magnetic order. Each cell's atoms are relaxed on a coarse k-mesh, and r²SCAN's change of stress on a fine one corrects for that, except in a magnetic or correlated insulator, or where a strain nearly closes r²SCAN's gap. The moduli are Hill's means at 0 K. The DFT code relaxes the crystal and each strained cell's atoms, and gives the stresses. Our own scripts combine them and fit the constants.", "caveats": ["Those differ slightly, which adds to the error of any difference between the runs, and can by itself fail a check."]}, "caution": "Some of these results are doubtful; see the notes after them.", "values": {"bulk_modulus_in_GPa": 109, "shear_modulus_in_GPa": 65, "Young's_modulus_in_GPa": 163}, "structure": {"cell": {"a": 4.334}, "sites": [["Zr", "3c", 0, 0.5, 0.5], ["Al", "1a", 0, 0, 0]], "relaxed_in": "HSEsol", "starting_structure": "a calculated one from the Materials Project"}, "notes_on_the_results": {"notes": ["The DFT code strained the relaxed crystal in HSEsol. Its stresses are corrected for a coarse k-mesh by runs of r²SCAN. r²SCAN has next to no gap there, so that correction is rough.", "Elastic constants in GPa (atoms relaxed under strains of about 2%): C₁₁ = 169, C₁₂ = 78.8, C₄₄ = 83.9.", "A polycrystal, by Hill's mean: bulk modulus 109 GPa, shear modulus 65.4 GPa, Young's modulus 163 GPa, Poisson's ratio 0.25.", "With 500 k-points on the coarse mesh in place of 256, the bulk and shear moduli are 109 and 65.5 GPa, and single strains' stiffnesses move by up to 1%.", "Held at the hybrid's lattice and not its own, and with its atoms relaxed, r²SCAN gives a bulk modulus of 114 GPa and a shear modulus of 62.9 GPa."], "on_the_method": {"caveats": ["With 500 k-points on the coarse mesh in place of 256, the bulk and shear moduli are 109 and 65.5 GPa, and single strains' stiffnesses move by up to 1%."]}}, "run_times": {"this_calculation": ["r²SCAN relaxation in a fixed cell for the elastic constants, 3 runs (4 atoms, 17×17×17 k-mesh, 1 step): 4 to 20 s each on 16 vCPUs (Intel Xeon), summing to 42 s.", "HSEsol relaxation in a fixed cell for the elastic constants, 2 runs (4 atoms, 256 k-points, 1 step): 20 to 21 s each on 16 vCPUs (AMD EPYC).", "r²SCAN single point for the elastic constants, 4 runs (4 atoms): from 6 s (256 k-points) to 7 s (500 k-points) on 4 vCPUs (AMD EPYC), summing to 26 s.", "r²SCAN single point for the elastic constants, 2 runs (4 atoms, 17×17×17 k-mesh): 5 to 6 s each on 16 vCPUs (AMD EPYC).", "HSEsol single point for the elastic constants, 2 runs (4 atoms, 500 k-points): 43 to 54 s each on 16 vCPUs (AMD EPYC).", "Together these used 53 vCPU-minutes."]}}